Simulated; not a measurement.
{"formula": "CsRbPb2Bi2", "space_group": "Imm2", "property": "refractive index and optical absorption", "method": {"name": "r²SCAN+rVV10 by independent particles, moved to HSE06's gap, without excitons, local fields, phonons or spin–orbit coupling", "program": "dft", "known_error": "In our tests on 54 crystals with direct gaps over 1.2 eV, it missed the refractive index measured below the gap by 3% on average, while Abbe numbers were about a quarter too high, and absorption near the edge was often only half the measured."}, "notes": ["If p, d or f levels of Pb and Bi form a band edge, spin–orbit coupling mixes them, which can brighten a weak or forbidden transition, though not one that parity forbids, and can shrink the spread between polarisations.", "Coordinates of k are in the reciprocal axes of the conventional cell.", "The remaining notes are on the crystal's structure and ground state.", "The ground state's two gaps alone don't show whether spin–orbit coupling has inverted the bands.", "Without spin–orbit coupling, the gap in r²SCAN+rVV10 of a compound of Pb, Bi or Po can be far wider than the real one, as it is in PbTe and Bi₂Te₃."], "caution": "Some of these results are doubtful; see the notes after them.", "values": {"refractive_index_at_long_wavelengths": 4.24, "electronic_permittivity": 18.0, "refractive_index_at_589_nm": 3.8, "refractive_index_at_589_nm_by_polarisation": {"along a": 4.88, "along b": 2.58, "along c": 3.69}, "birefringence_at_long_wavelengths": 0.474, "birefringence_at_589_nm": 2.305, "abbe_number": null, "onset_of_direct_absorption_at_1_per_μm_eV": 1.1, "onset_above_band_gap_eV": 0.6, "onset_of_direct_absorption_at_10_per_μm_eV": 1.34, "direct_absorption_at_589_nm_per_μm": 98, "efficiency_of_an_ideal_solar_cell_0.5_μm_thick_by_direct_absorption_percent": 10.9}, "structure": {"cell": {"a": 6.875, "b": 7.114, "c": 9.912}, "sites": [["Cs", "2a", 0, 0, 0], ["Rb", "2b", 0, 0.5, 0.2546], ["Pb", "4d", 0, 0.2207, 0.6087], ["Bi", "4c", 0.2219, 0, 0.3845]], "relaxed_in": "r²SCAN+rVV10", "starting_structure": "a calculated one, made by putting other elements into a structure from the Materials Project or the Crystallography Open Database and relaxing it with the learned potential PET-OMat"}, "ground_state": {"method": "r²SCAN+rVV10", "program": "dft", "energy_above_hull_meV_per_atom": 12, "magnetic_order": "none"}, "notes_on_the_results": {"notes": ["Every transition is moved up by 0.23 eV, which makes the least direct gap 0.62 eV, as in HSE06. The band gap in HSE06 is 0.50 eV, and without phonons nothing is absorbed between the two.", "The transition across r²SCAN+rVV10's least direct gap, at the zone-boundary point k = (0.5, 0.5, 0.5), is weak: its Kane energy 2|p|²/m is 0.19 eV, as a mean over polarisations (0.24 along a, 0.32 along b and 0.00 along c). The first transition at that point whose mean Kane energy is 1 eV or more lies 1.04 eV higher.", "Direct absorption that is under 1 per μm, but can still matter in a thick piece, begins at the least direct gap of 0.62 eV.", "Some polarisation reaches 1 per μm at 1.07 eV, and at 1.17 eV all of them do, a spread of 0.11 eV. By axis, it is first reached at 1.11 eV along a, 1.07 eV along b and 1.17 eV along c.", "Up to 8 eV, the mean ε₂, smoothed by 0.1 eV, has peaks of 40 at 1.8 eV and 6.6 at 5.0 eV.", "Light of 589 nm lies above the direct gap, so the index there is the real part of a complex one, which we haven't tested and which can change fast with the wavelength. The mean index doesn't rise from 656 nm to 486, where it is 4.96 and 2.02, so it has no Abbe number.", "Sunlight (AM1.5G) offers 66.7 mA/cm² above the band gap of 0.50 eV, of which a film 500 nm thick on a mirror, with no reflection at its front, absorbs 49.6 by direct transitions. With only the radiative loss of a perfect absorber with that gap, a film's efficiency would be 10.9%.", "Spin–orbit coupling, which is left out, narrows the least direct gap by 0.13 eV, and may move the onsets by as much.", "Spin–orbit coupling may invert these bands, which would make this spectrum's edge false.", "The onsets share the error of HSE06's gap. In our tests on 27 semiconductors to which it gave under 1 eV, HSE06 missed the measured gap by 0.2 eV on average."]}, "run_times": {"this_property": ["HSE06 single point with band energies, 3 runs (6 atoms, 4×4×4 k-mesh): from 14 s (bands at 2 k-points) to 20 s (bands at 4 k-points) on 16 vCPUs (AMD EPYC), summing to 50 s.", "r²SCAN+rVV10 single point with independent-particle optics (6 atoms, 5×5×5 k-mesh, 79 bands, k·p interpolation between the k-points): 87 s on 4 vCPUs (Intel Xeon).", "r²SCAN+rVV10 single point with independent-particle optics (6 atoms, 5×5×5 k-mesh, 1 k-point for the optics, 10 empty bands): 52 s on 4 vCPUs (Intel Xeon).", "Together these used 23 vCPU-minutes."]}}